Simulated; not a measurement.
{"formula": "Ca2Rh3ZnGa4", "space_group": "P-4m2", "property": "orbital make-up of the electronic states", "method": {"name": "r²SCAN, with Löwdin's projections of the states", "program": "our DFT code", "known_error": "In our tests on 61 crystals, our DFT code and VASP agreed within 0.05 eV on a centre and 1 point on a share nine times in ten, but another choice of orbitals often changes a share by 10 to 60% of itself, and typically moves a centre by 0.1 eV, or by 0.3 for an early metal's d and 0.7 for a metal's p."}, "notes": ["Our DFT code projects the states on free atoms' orbitals, made orthogonal by Löwdin's method, and our own script averages over energy, so counts and shares are approximate.", "A shell's centre is the mean energy of the middle 80% of its filled states, over all its element's atoms, and its marks are the means around their 10% and 90% points. Its count includes its share of the bonds, so a formally empty shell has one too.", "In our tests against measurement (in arXiv:1505.05245 and arXiv:2007.11150), r²SCAN put the d states of Zn and Cd 1.6 to 3.2 eV too high.", "Energies are from the Fermi level, and states are counted down to −12 eV, or −17 for Zn 3d, Ga 4s and Ga 4p. A shell may have gaps between its marks, so its centre is a mean and needn't be a level. Weight in a distant band can pull a mark far out, and the centre too.", "Densities of states are of both spins, and are converged to about 5%, except beside narrow peaks and in dips. Those at the Fermi level are averaged over about 0.1 eV, so beside a steep edge they take in its tail.", "The rest of the states lies in shells that aren't named, such as most elements' outer s, or in no orbital, as between the atoms. Most metals' empty p shells aren't projected on, so their neighbours' counts and shares take in part of that weight.", "The empty d shell of Ca is projected on for the shares, and not for the counts.", "The d shell of Ca is wide enough to take in part of the neighbours' states, so its weight at the Fermi level can be too high."], "structure": {"cell": {"a": 4.112, "c": 10.701}, "sites": [["Ca", "2g", 0, 0.5, 0.2561], ["Rh", "1a", 0, 0, 0], ["Rh", "2g", 0, 0.5, 0.6325], ["Zn", "1b", 0.5, 0.5, 0], ["Ga", "1c", 0.5, 0.5, 0.5], ["Ga", "1d", 0, 0, 0.5], ["Ga", "2g", 0, 0.5, 0.8638]], "relaxed_in": "r²SCAN", "starting_structure": "a calculated one from the Alexandria database"}, "values": {"filled_shells": {"Rh 4d": {"electrons_per_atom": 8.6, "centre_eV": -2.44, "lower_mark_eV": -4.1, "upper_mark_eV": -1.2}, "Zn 3d": {"electrons_per_atom": 9.9, "centre_eV": -7.68, "lower_mark_eV": -8.1, "upper_mark_eV": -7.2}, "Ga 4s": {"electrons_per_atom": 1.3, "centre_eV": -6.81, "lower_mark_eV": -8.8, "upper_mark_eV": -2.6}, "Ga 4p": {"electrons_per_atom": 2.4, "centre_eV": -2.98, "lower_mark_eV": -6.4, "upper_mark_eV": -0.5}}, "states_at_the_fermi_level_per_eV_per_atom": 0.49, "mean_states_per_eV_per_atom_in_ranges_from_the_fermi_level": {"−1.5 to 0 eV": 0.49, "−0.3 to 0 eV": 0.51, "0 to 0.3 eV": 0.48, "0 to 1.5 eV": 0.47}, "shares_at_the_fermi_level_percent": {"Ga 4p": 37, "Rh 4d": 33, "Ca 3d": 13, "Ga 4s": 6, "the rest": 10}, "states_at_the_fermi_level_per_eV_per_atom_of_its_element": {"Ca 3d": 0.31, "Rh 4d": 0.54, "Zn 3d": 0.019, "Ga 4s": 0.076, "Ga 4p": 0.45}}, "ground_state": {"method": "r²SCAN", "program": "our DFT code", "energy_above_hull_meV_per_atom": 57, "magnetic_order": "none"}, "notes_on_the_results": {"notes": ["Within 1.5 eV of the Fermi level the density of states, per eV and atom and averaged over about 0.1 eV, is highest (0.87) at the lower end of that range. Within 1.5 eV of the Fermi level it is lowest (0.38) at the upper end of that range."]}, "run_times": {"this_property": ["Our DFT code, r²SCAN single point with density of states, 2 runs (10 atoms, 324 k-points, 1,536-point k-mesh for the density of states): 29 to 42 s each on 16 vCPUs (AMD EPYC).", "Of these, the runs added for the analysis of the shells (methods run: r²SCAN) used 7.7 vCPU-minutes.", "Of these, the runs added for the analysis of the Fermi level (methods run: r²SCAN) used 11 vCPU-minutes.", "A calculation may also rest on runs that weren't added for it."]}}